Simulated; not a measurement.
{"material": "rutile TiO₂ with 2 Al for Ti and 2 Ta for Ti in 8 formula units, in the lowest arrangement found, stress-free", "wanted": "its permittivity, soft modes and gap, as a capacitor's dielectric", "series": ["rutile TiO₂ with 2 Al for Ti in 8 formula units, made neutral, in the lowest arrangement found, stress-free: what makes it neutral changes", "rutile TiO₂ with 2 Al for Ti and 2 M for Ti in 8 formula units, in the lowest arrangement found, stress-free: M changes", "rutile TiO₂ with n times 1 Al for Ti and 1 Ta for Ti, in the lowest arrangement found, stress-free: the share changes", "rutile TiO₂ with 2 M for Ti and 2 Ta for Ti in 8 formula units, in the lowest arrangement found, stress-free: M changes"], "method": "Plane-wave PAW DFT in VASP 6.6.1 (a patched build, r10), at 0 K and without spin, in a neutral periodic cell, Ti₄Al₂Ta₂O₁₆. It has a cutoff of 600 eV, mostly the GW potentials, a correction for Pulay stress, and 16 k-points, moved a quarter of a step off Γ. The learned potential PET-MAD relaxed all 30 distinct arrangements of the added and missing atoms. It then searched for distortions from 204 shaken starts, and PBEsol relaxed its lowest 6 minima and went on from the lowest. The arrangements had two searches, of which the second and longer favoured symmetric ones, and replaced the first only if PBEsol put it 3 meV per formula unit lower. As the cell repeats, its added Al and Ta atoms form an endless network of sites under 4.7 Å apart. Each functional relaxed the atoms and the lattice itself, and went on downhill wherever a vibration at Γ was unstable, alone or with a strain, whose stiffness was taken from the learned potential. So only distortions with this cell's period were tried. Force constants are by central differences: along all 69 directions in PBEsol, and along the soft and polar ones (9 in r²SCAN+rVV10 and 9 in the LDA) in the others, with PBEsol's between the rest. Optical permittivities and Born charges are by perturbation theory, which VASP doesn't have for meta-GGAs. So each permittivity that is labelled r²SCAN+rVV10 has that functional's structure and forces, but PBEsol's optical part and Born charges on that structure. For fields of 1 MV/cm, the atoms are relaxed at fixed strain under the field's forces on their zero-field Born charges, with the symmetry that the field leaves. Gaps are on a finer mesh through Γ. A hybrid's is for the r²SCAN+rVV10 structure, as PBEsol's gap there plus the hybrid's change from it on a coarse mesh. The dielectric-dependent hybrid is PBE0 with its share of exact exchange set to 1 over PBEsol's mean optical permittivity there.", "definitions": "Permittivities are relative and at fixed strain, for one domain with classical ions at 0 K, and have no part from moving walls, hopping defects or carriers. a, b and c are the conventional axes of the ideal rutile structure, as this cell deforms them. Where it shears them, values along a, b and c are along the three perpendicular directions that lie nearest to them. A mean is a third of the trace. A numerical range is for every force constant being 0.1 eV/Å² stiffer or softer, and a permittivity is given as over a value where a direction that carries a dipole is too flat to resolve. The permittivity between two fields is the change in electric displacement over the change in field, each applied to the relaxed cell. An axis's soft mode is the lowest transverse vibration that gives at least a tenth of the ions' permittivity along it, or else the one that gives most. Where several give about a tenth, a slight change in the forces can change which that is. A negative frequency is an imaginary one. A polar distortion is one that allows a polarisation which the ions on their ideal sites wouldn't, and may be only a dopant's off-centring. Shifts are from the nearest ideal sites, less the anions' mean shift. Their polarisation has no part from the electrons, and includes that of the atoms that move around a dopant or vacancy, which isn't ferroelectricity. Space groups hold within 0.012 Å, and coordinations are Hoppe's effective ones. A cell's framework is the bonds of the cations on Ti's sites, up to 1.3 times each one's mean length. The cell counts as its phase while it keeps most of the ideal framework's bonds, gains few others, and keeps roughly its shape, so it may be tilted, distorted, or rebuilt around a dopant.", "known_errors": ["Against measurements, where the first method is judged by marks that were set beforehand. In these checks alone, a cell with any polar distortion counts as having a 1/ε of 0, since none of the measured crystals is ferroelectric.", "1/ε of rutile, anatase, SnO₂ and GeO₂ at room temperature, in r²SCAN+rVV10, PBEsol and the LDA: 7 values are off by a mean 27%, 31% and 21%, or with signs −23%, −31% and −19% (mark 20%). That misses.", "1/ε of rutile, titanates and BaZrO₃ under 50 K, in r²SCAN+rVV10, PBEsol and the LDA: 6 values are off by a mean 32%, 49% and 31%, or with signs −27%, −49% and −2.7% (mark 20%). That misses.", "1/ε between undoped oxides or their axes, in r²SCAN+rVV10, PBEsol and the LDA: 20 changes are off by 23%, 24% and 26% of their mean size (mark 50%); the sign is right in 20, 20 and 20 of 20 (mark 80%). That passes. Scored again afterwards, with each polar cell's own permittivity: 20 changes are off by 24%, 26% and 26% of their mean size; the sign is right in 20, 19 and 20 of 20.", "1/ε with doping or alloying, in rutile, perovskites and MgO, where Al in rutile has only a sign, in r²SCAN+rVV10, PBEsol and the LDA: 7 changes are off by 132%, 122% and 136% of their mean size (mark 50%); the sign is right in 8, 5 and 7 of 10 (mark 80%). That misses. Scored again afterwards, with each polar cell's own permittivity: 7 changes are off by 62%, 72% and 63% of their mean size; the sign is right in 8, 6 and 7 of 10.", "SrTiO₃'s permittivity between ±1 MV/cm at room temperature, from a fit that is probably extrapolated, and which of two directions in rutile a field lowers more, in r²SCAN+rVV10, PBEsol and the LDA: 1 value is off by 39%, 54% and 17%, or with signs 39%, 54% and 17% (mark 30%); the sign is right in 1, 1 and 1 of 1 (mark 100%). That misses.", "Undoped oxides' soft modes at room temperature, in r²SCAN+rVV10, PBEsol and the LDA: 11 values are off by a mean 17%, 27% and 15%, or with signs −14%, −27% and −9% (mark 15%). That misses.", "Undoped oxides' lattice constants at room temperature, in r²SCAN+rVV10, PBEsol and the LDA: 12 values are off by a mean 0.2%, 0.3% and 1.2%, or with signs −0.2%, −0.3% and −1.2% (mark 0.5%). That passes.", "Undoped oxides' optical permittivity, which for the first method is PBEsol's on its structure, in r²SCAN+rVV10, PBEsol and the LDA: 7 values are off by a mean 15%, 16% and 15%, or with signs 15%, 16% and 15% (mark 10%). That misses.", "Undoped oxides' gaps, mostly optical ones, in HSE06, the dielectric-dependent hybrid, r²SCAN+rVV10, PBEsol and the LDA: 18 values are off by a mean 8%, 6%, 29%, 42% and 40%, or with signs −2.6%, 3.0%, −29%, −42% and −40% (mark 10%); 11 changes are off by 38%, 20%, 38%, 48% and 43% of their mean size (mark 50%); the sign is right in 10, 11, 10, 9 and 10 of 11 (mark 80%). That passes.", "Undoped rutile TiO₂ is much too soft here. Its permittivity in r²SCAN+rVV10 is about 270 along a and 440 along c, against a measured 90 and 167 at room temperature, and 115 and 251 at 4 K (Samara and Peercy). So it probably turns polar too readily with strain or dopants. In PBEsol even the stress-free crystal distorts, by its vibration at (½, ½, ¼), which the real one doesn't.", "A ferroelectric cell's permittivity is that of one frozen domain. So a dopant or strain that makes it more polar can lower it here, and yet raise it at room temperature, by bringing the Curie point nearer. No such permittivity has a check against measurements.", "A finer k-mesh moved a soft mode's force constant by up to 0.1 eV/Å² in rutile, anatase and SrTiO₃, which is about 3% of a permittivity of 100, and 30% of one of 1,000. Equivalent axes can differ by as much. Four cases were repeated whole on finer meshes, which moved their gaps by under 1%.", "In the first 63 repeats in Quantum ESPRESSO, with other potentials, PBEsol's 1/ε differed by a median 3%. Soft crystals differed more: KTaO₃'s permittivity was about 330 here and 2,500 there, and BaO's 109 and 75.", "A doped cell is one arrangement, and not an average over them. So the arrangement, and the cell's shape, can decide the sign of a change, and of a trend with the share.", "The learned potential slightly favours polar forms. Of the first 135 cells that were searched again from another seed, two ended lower, by 1 and 4 meV per formula unit. "], "static_permittivity_along_a_b_c": {"r²SCAN+rVV10": [51.4, 51.4, 89.5], "PBEsol": [48.1, 48.1, 118], "LDA": [53.6, 53.6, 92.4]}, "mean_static_permittivity": {"r²SCAN+rVV10": 64.1, "PBEsol": 71.2, "LDA": 66.5}, "principal_static_permittivities": {"r²SCAN+rVV10": [31.4, 71.5, 89.5], "PBEsol": [33.5, 62.6, 118], "LDA": [31.2, 76.0, 92.4]}, "optical_permittivity_along_a_b_c": {"PBEsol on the r²SCAN+rVV10 structure": [5.74, 5.74, 6.75], "PBEsol": [5.68, 5.68, 6.71], "LDA": [5.78, 5.78, 6.79]}, "along c (the most polarisable axis in PBEsol)": {"static_permittivity's_numerical_range": {"r²SCAN+rVV10": [87.1, 92.2], "PBEsol": [113, 123], "LDA": [89.8, 95.1]}, "permittivity_between_fields_of_±1_MV_per_cm": {"r²SCAN+rVV10": 86.6, "PBEsol": 110, "LDA": 88.9}, "polarisation_gained_in_each_field_uC_per_cm2": {"r²SCAN+rVV10": [7.58, 7.58], "PBEsol": [9.64, 9.64], "LDA": [7.78, 7.78]}, "energy_stored_in_each_field_J_per_cm3": {"r²SCAN+rVV10": [3.69, 3.69], "PBEsol": [4.63, 4.63], "LDA": [3.79, 3.79]}}, "soft_mode_along_a_b_c_per_cm": {"r²SCAN+rVV10": [118, 118, 127], "PBEsol": [122, 122, 113], "LDA": [110, 110, 125]}, "its_share_of_the_ions'_permittivity": {"r²SCAN+rVV10": [0.46, 0.46, 0.54], "PBEsol": [0.39, 0.39, 0.64], "LDA": [0.48, 0.48, 0.53]}, "the_cell's_lowest_and_highest_optical_vibration_per_cm": {"PBEsol": [54, 846]}, "gap_eV": {"r²SCAN+rVV10": 2.45, "PBEsol": 2.06, "LDA": 2.03, "HSE06": 3.68, "dielectric-dependent hybrid": 3.61}, "dielectric-dependent_hybrid's_share_of_exact_exchange": 0.164, "space_group": {"r²SCAN+rVV10": "Imma", "PBEsol": "Imma", "LDA": "Imma"}, "a_b_c_A": {"r²SCAN+rVV10": [4.577, 4.577, 2.954], "PBEsol": [4.59, 4.59, 2.95], "LDA": [4.55, 4.55, 2.931]}, "angles_deg": {"r²SCAN+rVV10": [90.0, 90.0, 90.2], "PBEsol": [90.0, 90.0, 90.3], "LDA": [90.0, 90.0, 90.1]}, "volume_per_formula_unit_A3": {"r²SCAN+rVV10": 30.94, "PBEsol": 31.08, "LDA": 30.34}, "mean_polar_shift_of_Ti_along_a_b_c_A": {"r²SCAN+rVV10": [0.0, 0.0, 0.0], "PBEsol": [0.0, 0.0, 0.0], "LDA": [0.0, 0.0, 0.0]}, "what_explains_them_in_r²SCAN+rVV10": {"by_element": {"Ti": {"mean_bond_A": 1.949, "shortest_bond_A": 1.897, "coordination": 5.8, "largest_shift_A": 0.11, "mean_PBEsol_born_charge_along_a_b_c_e": [5.2, 5.2, 7.36]}, "Al": {"mean_bond_A": 1.921, "shortest_bond_A": 1.901, "coordination": 6.0, "largest_shift_A": 0.0, "mean_PBEsol_born_charge_along_a_b_c_e": [3.52, 3.52, 3.8]}, "Ta": {"mean_bond_A": 1.974, "shortest_bond_A": 1.922, "coordination": 5.9, "largest_shift_A": 0.13, "mean_PBEsol_born_charge_along_a_b_c_e": [7.73, 7.73, 7.13]}, "O": {"largest_shift_A": 0.07, "mean_PBEsol_born_charge_along_a_b_c_e": [-2.71, -2.71, -3.21]}}, "framework's_bonds": {"ideal": 48, "lost": 0, "new": 0}, "valence_edge": {"over_the_mean_potential_at_the_oxygen_cores_eV": 122.73, "elements'_shares": {"O": 0.98}}, "conduction_edge": {"over_the_mean_potential_at_the_oxygen_cores_eV": 125.18, "elements'_shares": {"Ti": 0.83, "O": 0.09, "Ta": 0.06}}}, "changes": {"from": "rutile TiO₂, stress-free", "1000 over the mean static permittivity": {"r²SCAN+rVV10": 12.5, "PBEsol": 11.9, "LDA": 10.9, "methods_agree_on_the_sign": "yes"}, "the permittivity between fields of ±1 MV/cm along the most polarisable axis": {"r²SCAN+rVV10": -217.4, "PBEsol": -305.0, "LDA": -183.1, "methods_agree_on_the_sign": "yes"}, "the gap, in eV": {"r²SCAN+rVV10": 0.24, "PBEsol": 0.19, "LDA": 0.19, "HSE06": 0.28, "dielectric-dependent hybrid": 0.61, "methods_agree_on_the_sign": "yes"}}, "r²SCAN+rVV10_structure": {"cell_A": [[4.57, 4.57, 0.0], [4.584, -4.584, 0.0], [-4.577, 0.007, -5.909]], "fractional_positions": {"Ti": "0.3695 0.8837 0.7390; 0.1305 0.6163 0.2610; 0.8695 0.3552 0.7390; 0.6305 0.1448 0.2610", "Al": "0.2500 0.2500 0.5000; 0.7500 0.7500 0.5000", "Ta": "0.0000 0.9805 0.0000; 0.5000 0.5195 0.0000", "O": "0.3729 0.1797 0.7458; 0.3695 0.5659 0.7390; 0.0512 0.7500 0.5000; 0.4488 0.7500 0.5000; 0.1271 0.3203 0.2542; 0.1305 0.9341 0.2610; 0.1937 0.5023 0.0000; 0.8729 0.0661 0.7458; 0.8695 0.6731 0.7390; 0.5512 0.2500 0.5000; 0.9488 0.2500 0.5000; 0.6271 0.4339 0.2542; 0.3063 0.9977 0.0000; 0.6937 0.9977 0.0000; 0.6305 0.8269 0.2610; 0.8063 0.5023 0.0000"}}, "run_times": ["a search with the learned potential PET-MAD, 4 runs (24 atoms): 84 to 135 s each on 16 vCPUs (AMD EPYC).", "a search with the learned potential PET-MAD, 4 runs (24 atoms): 107 to 154 s each on 32 vCPUs (AMD EPYC).", "PBEsol relaxation in VASP, 24 runs (24 atoms): 69 to 743 s each on 16 vCPUs (AMD EPYC, Intel Xeon).", "PBEsol forces on displaced atoms in VASP, 5 runs (24 atoms): 455 to 683 s each on 16 vCPUs (AMD EPYC, Intel Xeon).", "r²SCAN+rVV10 relaxation in VASP, 4 runs (24 atoms): 398 to 1,038 s each on 16 vCPUs (AMD EPYC).", "PBEsol permittivity and Born charges by perturbation theory in VASP, 3 runs (24 atoms): 688 to 982 s each on 16 vCPUs (AMD EPYC, Intel Xeon).", "r²SCAN+rVV10 forces on displaced atoms in VASP, 6 runs (24 atoms): 480 to 859 s each on 16 vCPUs (AMD EPYC, Intel Xeon).", "r²SCAN+rVV10 relaxation under constant forces in VASP (24 atoms): 1,123 s on 16 vCPUs (Intel Xeon).", "r²SCAN+rVV10 levels on a fine mesh in VASP (24 atoms): 479 s on 16 vCPUs (AMD EPYC).", "PBEsol relaxation under constant forces in VASP (24 atoms): 290 s on 16 vCPUs (AMD EPYC).", "PBEsol levels on a fine mesh in VASP, 5 runs (24 atoms): 221 to 574 s each on 16 vCPUs (AMD EPYC).", "LDA relaxation in VASP, 4 runs (24 atoms): 86 to 369 s each on 16 vCPUs (AMD EPYC).", "LDA forces on displaced atoms in VASP, 3 runs (24 atoms): 115 to 678 s each on 16 vCPUs (AMD EPYC).", "LDA permittivity and Born charges by perturbation theory in VASP (24 atoms): 1,034 s on 16 vCPUs (AMD EPYC).", "LDA relaxation under constant forces in VASP (24 atoms): 201 s on 16 vCPUs (AMD EPYC).", "LDA levels on a fine mesh in VASP (24 atoms): 257 s on 16 vCPUs (AMD EPYC).", "HSE06 single point in VASP, 4 runs (24 atoms): 980 to 2,051 s each on 32 vCPUs (AMD EPYC).", "dielectric-dependent hybrid single point in VASP (24 atoms): 635 s on 32 vCPUs (AMD EPYC)."]}